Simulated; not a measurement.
{"series": "Ions by the loss of X from TaX5, in the gas", "what_changes": "the ligand X", "about": "These values are gathered from the members' own records, and the series may have further members that aren't given here. A pair of members is compared in the methods that have both. The methods disagree on it if two put it in opposite orders, each by more than any stated margin, and it's otherwise too close to tell if one is within that margin. Signs are counted likewise. A percentage is null where the mean size is within the margin. Agreement between methods doesn't show that they're right.", "quantities": [{"quantity": "the threshold at 0 K of dissociative attachment, with the electron on what is lost, in eV", "methods_and_checks": ["A threshold is the least energy that an electron has to bring for the parts at rest, with no barrier or resonance calculated, and a negative one means that the step gives out energy. Single points in PySCF, in a triple-zeta basis with diffuse functions (quadruple zeta for CCSD(T)), on ωB97X-D3(BJ) structures, with a shared spin–orbit shift and, unless the value is vertical, zero-point energy. A member may never have been made. Each ion has the lowest form that any start reached. Other isomers weren't searched for, and may lie lower. Thresholds of attachment aren't checked against measurements."], "members": [{"member": "e⁻ + TaH5 → TaH4 + H⁻ (X = H)", "ωB97M-V": 1.86, "PBE0-D3(BJ)": 2.01, "r²SCAN-D4": 2.02, "B2GP-PLYP-D3(BJ)": 2.1, "CCSD(T)": 1.96}, {"member": "e⁻ + TaMe5 → TaMe4 + CH3⁻ (X = Me)", "note": "TaMe4 keeps 1 imaginary mode, of up to 132i cm⁻¹, which pushing the atoms that way didn't remove.", "ωB97M-V": 2.3, "PBE0-D3(BJ)": 2.39, "r²SCAN-D4": 2.38, "B2GP-PLYP-D3(BJ)": 2.45, "CCSD(T)": 2.36}, {"member": "e⁻ + TaF5 → TaF4 + F⁻ (X = F)", "ωB97M-V": 2.63, "PBE0-D3(BJ)": 2.66, "r²SCAN-D4": 2.81, "B2GP-PLYP-D3(BJ)": 2.67, "CCSD(T)": 2.67}, {"member": "e⁻ + TaCl5 → TaCl4 + Cl⁻ (X = Cl)", "ωB97M-V": -0.07, "PBE0-D3(BJ)": 0.12, "r²SCAN-D4": 0.2, "B2GP-PLYP-D3(BJ)": 0.22, "CCSD(T)": 0.08}, {"member": "e⁻ + TaBr5 → TaBr4 + Br⁻ (X = Br)", "ωB97M-V": -0.62, "PBE0-D3(BJ)": -0.38, "r²SCAN-D4": -0.33, "B2GP-PLYP-D3(BJ)": -0.2, "CCSD(T)": -0.48}, {"member": "e⁻ + TaI5 → TaI4 + I⁻ (X = I)", "ωB97M-V": -1.26, "PBE0-D3(BJ)": -0.95, "r²SCAN-D4": -1.02, "B2GP-PLYP-D3(BJ)": -0.65, "CCSD(T)": -1.13}, {"member": "e⁻ + Ta(NH2)5 → Ta(NH2)4 + NH2⁻ (X = NH2, amido)", "ωB97M-V": 2.87, "PBE0-D3(BJ)": 2.92, "r²SCAN-D4": 3.02, "B2GP-PLYP-D3(BJ)": 3.0, "CCSD(T)": 2.92}, {"member": "e⁻ + Ta(NMe2)5 → Ta(NMe2)4 + NMe2⁻ (X = NMe2, dimethylamido)", "ωB97M-V": 2.37, "PBE0-D3(BJ)": 2.32, "r²SCAN-D4": 2.4, "B2GP-PLYP-D3(BJ)": 2.58}, {"member": "e⁻ + Ta(OMe)5 → Ta(OMe)4 + OCH3⁻ (X = OMe, methoxo)", "ωB97M-V": 2.93, "PBE0-D3(BJ)": 2.87, "r²SCAN-D4": 2.89, "B2GP-PLYP-D3(BJ)": 3.06}, {"member": "e⁻ + Ta(OEt)5 → Ta(OEt)4 + OEt⁻ (X = OEt, ethoxo)", "ωB97M-V": 2.89, "PBE0-D3(BJ)": 2.81, "r²SCAN-D4": 2.82, "B2GP-PLYP-D3(BJ)": 3.02}, {"member": "e⁻ + Ta(SH)5 → Ta(SH)4 + SH⁻ (X = SH, sulfanyl)", "ωB97M-V": 0.16, "PBE0-D3(BJ)": 0.33, "r²SCAN-D4": 0.34, "B2GP-PLYP-D3(BJ)": 0.51, "CCSD(T)": 0.32}], "agreement": {"margin": 0.05, "all methods": {"on_each_member's_sign": {"agree": 10, "disagree": 1}, "on_each_pair's_order": {"agree": 50, "disagree": 2, "too_close_to_tell": 3}}, "PBE0-D3(BJ) against ωB97M-V": {"on_each_member's_sign": {"agree": 10, "disagree": 1}, "on_each_pair's_order": {"agree": 51, "disagree": 1, "too_close_to_tell": 3}, "mean_difference": 0.0945, "mean_absolute_difference_as_percent_of_the_mean_size": 7.1, "mean_absolute_difference_in_changes_between_members_as_percent_of_their_mean_size": 8.6}, "r²SCAN-D4 against ωB97M-V": {"on_each_member's_sign": {"agree": 10, "disagree": 1}, "on_each_pair's_order": {"agree": 50, "disagree": 1, "too_close_to_tell": 4}, "mean_difference": 0.134, "mean_absolute_difference_as_percent_of_the_mean_size": 8.5, "mean_absolute_difference_in_changes_between_members_as_percent_of_their_mean_size": 7.9}, "B2GP-PLYP-D3(BJ) against ωB97M-V": {"on_each_member's_sign": {"agree": 10, "disagree": 1}, "on_each_pair's_order": {"agree": 53, "disagree": 0, "too_close_to_tell": 2}, "mean_difference": 0.245, "mean_absolute_difference_as_percent_of_the_mean_size": 13.5, "mean_absolute_difference_in_changes_between_members_as_percent_of_their_mean_size": 10.3}, "CCSD(T) against ωB97M-V": {"on_each_member's_sign": {"agree": 7, "disagree": 1}, "on_each_pair's_order": {"agree": 28, "disagree": 0}, "mean_difference": 0.104, "mean_absolute_difference_as_percent_of_the_mean_size": 7.1, "mean_absolute_difference_in_changes_between_members_as_percent_of_their_mean_size": 3.0}}}, {"quantity": "the threshold at 0 K of dissociative ionisation, in eV", "methods_and_checks": ["A threshold is the least energy that an electron has to bring for the parts at rest, with no barrier or resonance calculated, and a negative one means that the step gives out energy. Single points in PySCF, in a triple-zeta basis with diffuse functions (quadruple zeta for CCSD(T)), on ωB97X-D3(BJ) structures, with a shared spin–orbit shift and, unless the value is vertical, zero-point energy. A member may never have been made. Each ion has the lowest form that any start reached. Other isomers weren't searched for, and may lie lower. The check that follows covers only the members that are marked as within it. On 16 measured thresholds of dissociative ionisation (of halomethanes, three hydrides and three carbonyls), ωB97M-V is off by a mean of 0.25 eV (2.1%), which passes the limit of 3% that was set beforehand, as do its trends."], "members": [{"member": "e⁻ + TaH5 → TaH4⁺ + H + 2 e⁻ (X = H)", "ωB97M-V": 10.52, "PBE0-D3(BJ)": 10.48, "r²SCAN-D4": 10.58, "B2GP-PLYP-D3(BJ)": 10.44, "CCSD(T)": 10.53}, {"member": "e⁻ + TaMe5 → TaMe4⁺ + CH3 + 2 e⁻ (X = Me)", "ωB97M-V": 8.06, "PBE0-D3(BJ)": 7.91, "r²SCAN-D4": 7.77, "B2GP-PLYP-D3(BJ)": 8.0, "CCSD(T)": 8.15}, {"member": "e⁻ + TaCl5 → TaCl4⁺ + Cl + 2 e⁻ (X = Cl)", "ωB97M-V": 10.77, "PBE0-D3(BJ)": 10.77, "r²SCAN-D4": 10.79, "B2GP-PLYP-D3(BJ)": 10.75, "CCSD(T)": 10.74}, {"member": "e⁻ + TaBr5 → TaBr4⁺ + Br + 2 e⁻ (X = Br)", "ωB97M-V": 9.68, "PBE0-D3(BJ)": 9.76, "r²SCAN-D4": 9.76, "B2GP-PLYP-D3(BJ)": 9.74, "CCSD(T)": 9.66}, {"member": "e⁻ + TaI5 → TaI4⁺ + I + 2 e⁻ (X = I)", "ωB97M-V": 8.55, "PBE0-D3(BJ)": 8.66, "r²SCAN-D4": 8.53, "B2GP-PLYP-D3(BJ)": 8.63, "CCSD(T)": 8.4}, {"member": "e⁻ + Ta(NH2)5 → Ta(NH2)4⁺ + NH2 + 2 e⁻ (X = NH2, amido)", "ωB97M-V": 8.57, "PBE0-D3(BJ)": 8.4, "r²SCAN-D4": 8.37, "B2GP-PLYP-D3(BJ)": 8.56, "CCSD(T)": 8.66}, {"member": "e⁻ + Ta(NMe2)5 → Ta(NMe2)4⁺ + NMe2 + 2 e⁻ (X = NMe2, dimethylamido)", "ωB97M-V": 7.25, "PBE0-D3(BJ)": 7.01, "r²SCAN-D4": 6.98, "B2GP-PLYP-D3(BJ)": 7.19}, {"member": "e⁻ + Ta(OMe)5 → Ta(OMe)4⁺ + OCH3 + 2 e⁻ (X = OMe, methoxo)", "ωB97M-V": 8.89, "PBE0-D3(BJ)": 8.71, "r²SCAN-D4": 8.79, "B2GP-PLYP-D3(BJ)": 8.87}, {"member": "e⁻ + Ta(OEt)5 → Ta(OEt)4⁺ + OEt + 2 e⁻ (X = OEt, ethoxo)", "note": "OEt keeps 1 imaginary mode, of up to 64i cm⁻¹, which pushing the atoms that way didn't remove.", "ωB97M-V": 8.75, "PBE0-D3(BJ)": 8.51, "r²SCAN-D4": 8.6, "B2GP-PLYP-D3(BJ)": 8.73}, {"member": "e⁻ + Ta(SH)5 → Ta(SH)4⁺ + SH + 2 e⁻ (X = SH, sulfanyl)", "ωB97M-V": 9.37, "PBE0-D3(BJ)": 9.38, "r²SCAN-D4": 9.31, "B2GP-PLYP-D3(BJ)": 9.39, "CCSD(T)": 9.4}], "agreement": {"margin": 0.05, "all methods": {"on_each_member's_sign": {"agree": 10, "disagree": 0}, "on_each_pair's_order": {"agree": 42, "disagree": 2, "too_close_to_tell": 1}}, "PBE0-D3(BJ) against ωB97M-V": {"on_each_member's_sign": {"agree": 10, "disagree": 0}, "on_each_pair's_order": {"agree": 42, "disagree": 1, "too_close_to_tell": 2}, "mean_difference": -0.082, "mean_absolute_difference_as_percent_of_the_mean_size": 1.3, "mean_absolute_difference_in_changes_between_members_as_percent_of_their_mean_size": 12.2}, "r²SCAN-D4 against ωB97M-V": {"on_each_member's_sign": {"agree": 10, "disagree": 0}, "on_each_pair's_order": {"agree": 44, "disagree": 0, "too_close_to_tell": 1}, "mean_difference": -0.093, "mean_absolute_difference_as_percent_of_the_mean_size": 1.4, "mean_absolute_difference_in_changes_between_members_as_percent_of_their_mean_size": 12.6}, "B2GP-PLYP-D3(BJ) against ωB97M-V": {"on_each_member's_sign": {"agree": 10, "disagree": 0}, "on_each_pair's_order": {"agree": 44, "disagree": 0, "too_close_to_tell": 1}, "mean_difference": -0.011, "mean_absolute_difference_as_percent_of_the_mean_size": 0.5, "mean_absolute_difference_in_changes_between_members_as_percent_of_their_mean_size": 4.7}, "CCSD(T) against ωB97M-V": {"on_each_member's_sign": {"agree": 7, "disagree": 0}, "on_each_pair's_order": {"agree": 20, "disagree": 0, "too_close_to_tell": 1}, "mean_difference": 0.00286, "mean_absolute_difference_as_percent_of_the_mean_size": 0.6, "mean_absolute_difference_in_changes_between_members_as_percent_of_their_mean_size": 7.7}}}, {"quantity": "the threshold at 0 K of dissociative attachment, with the electron on what remains, in eV", "methods_and_checks": ["A threshold is the least energy that an electron has to bring for the parts at rest, with no barrier or resonance calculated, and a negative one means that the step gives out energy. Single points in PySCF, in a triple-zeta basis with diffuse functions (quadruple zeta for CCSD(T)), on ωB97X-D3(BJ) structures, with a shared spin–orbit shift and, unless the value is vertical, zero-point energy. A member may never have been made. Each ion has the lowest form that any start reached. Other isomers weren't searched for, and may lie lower. Thresholds of attachment aren't checked against measurements."], "members": [{"member": "e⁻ + TaH5 → TaH4⁻ + H (X = H)", "ωB97M-V": 1.34, "PBE0-D3(BJ)": 1.3, "r²SCAN-D4": 1.33, "B2GP-PLYP-D3(BJ)": 1.43, "CCSD(T)": 1.4}, {"member": "e⁻ + TaMe5 → TaMe4⁻ + CH3 (X = Me)", "ωB97M-V": 2.17, "PBE0-D3(BJ)": 2.18, "r²SCAN-D4": 2.11, "B2GP-PLYP-D3(BJ)": 2.3, "CCSD(T)": 2.17}, {"member": "e⁻ + TaCl5 → TaCl4⁻ + Cl (X = Cl)", "note": "The singlet of TaCl4⁻ lies too close to its triplet to be sure of its spin.", "ωB97M-V": 1.59, "PBE0-D3(BJ)": 1.84, "r²SCAN-D4": 2.07, "B2GP-PLYP-D3(BJ)": 1.98, "CCSD(T)": 1.78}, {"member": "e⁻ + TaBr5 → TaBr4⁻ + Br (X = Br)", "note": "CCSD(T) is unsure, since its triples move it by 0.61 eV for this value.", "ωB97M-V": 0.39, "PBE0-D3(BJ)": 0.82, "r²SCAN-D4": 1.02, "B2GP-PLYP-D3(BJ)": 1.07, "CCSD(T)": 0.67}, {"member": "e⁻ + TaI5 → TaI4⁻ + I (X = I)", "note": "ωB97M-V is 0.35 eV from CCSD(T) for this value, so the main value is unsure. CCSD(T) is unsure, since its triples move it by 0.66 eV for this value.", "ωB97M-V": -0.95, "PBE0-D3(BJ)": -0.39, "r²SCAN-D4": -0.39, "B2GP-PLYP-D3(BJ)": 0.04, "CCSD(T)": -0.6}, {"member": "e⁻ + Ta(NH2)5 → Ta(NH2)4⁻ + NH2 (X = NH2, amido)", "ωB97M-V": 3.79, "PBE0-D3(BJ)": 3.88, "r²SCAN-D4": 3.87, "B2GP-PLYP-D3(BJ)": 3.82, "CCSD(T)": 3.63}, {"member": "e⁻ + Ta(NMe2)5 → Ta(NMe2)4⁻ + NMe2 (X = NMe2, dimethylamido)", "ωB97M-V": 3.11, "PBE0-D3(BJ)": 3.21, "r²SCAN-D4": 3.11, "B2GP-PLYP-D3(BJ)": 3.36}, {"member": "e⁻ + Ta(OMe)5 → Ta(OMe)4⁻ + OCH3 (X = OMe, methoxo)", "ωB97M-V": 3.65, "PBE0-D3(BJ)": 3.69, "r²SCAN-D4": 3.75, "B2GP-PLYP-D3(BJ)": 3.89}, {"member": "e⁻ + Ta(OEt)5 → Ta(OEt)4⁻ + OEt (X = OEt, ethoxo)", "note": "OEt keeps 1 imaginary mode, of up to 64i cm⁻¹, which pushing the atoms that way didn't remove.", "ωB97M-V": 3.66, "PBE0-D3(BJ)": 3.7, "r²SCAN-D4": 3.74, "B2GP-PLYP-D3(BJ)": 3.92}, {"member": "e⁻ + Ta(SH)5 → Ta(SH)4⁻ + SH (X = SH, sulfanyl)", "note": "The triplet of Ta(SH)4⁻ lies too close to its singlet to be sure of its spin. In ωB97M-V, Ta(SH)4⁻ is a mixture of spins (⟨S²⟩ is 0.45, against 0.00 for a pure singlet), and no energy is corrected for that.", "ωB97M-V": 0.93, "PBE0-D3(BJ)": 1.14, "r²SCAN-D4": 1.24, "B2GP-PLYP-D3(BJ)": 1.36, "CCSD(T)": 1.09}], "agreement": {"margin": 0.05, "all methods": {"on_each_member's_sign": {"agree": 9, "disagree": 0, "too_close_to_tell": 1}, "on_each_pair's_order": {"agree": 41, "disagree": 2, "too_close_to_tell": 2}}, "PBE0-D3(BJ) against ωB97M-V": {"on_each_member's_sign": {"agree": 10, "disagree": 0}, "on_each_pair's_order": {"agree": 44, "disagree": 0, "too_close_to_tell": 1}, "mean_difference": 0.169, "mean_absolute_difference_as_percent_of_the_mean_size": 8.2, "mean_absolute_difference_in_changes_between_members_as_percent_of_their_mean_size": 11.7}, "r²SCAN-D4 against ωB97M-V": {"on_each_member's_sign": {"agree": 10, "disagree": 0}, "on_each_pair's_order": {"agree": 43, "disagree": 0, "too_close_to_tell": 2}, "mean_difference": 0.217, "mean_absolute_difference_as_percent_of_the_mean_size": 10.7, "mean_absolute_difference_in_changes_between_members_as_percent_of_their_mean_size": 15.7}, "B2GP-PLYP-D3(BJ) against ωB97M-V": {"on_each_member's_sign": {"agree": 9, "disagree": 0, "too_close_to_tell": 1}, "on_each_pair's_order": {"agree": 42, "disagree": 2, "too_close_to_tell": 1}, "mean_difference": 0.349, "mean_absolute_difference_as_percent_of_the_mean_size": 16.2, "mean_absolute_difference_in_changes_between_members_as_percent_of_their_mean_size": 17.3}, "CCSD(T) against ωB97M-V": {"on_each_member's_sign": {"agree": 7, "disagree": 0}, "on_each_pair's_order": {"agree": 21, "disagree": 0}, "mean_difference": 0.126, "mean_absolute_difference_as_percent_of_the_mean_size": 10.8, "mean_absolute_difference_in_changes_between_members_as_percent_of_their_mean_size": 12.0}}}]}